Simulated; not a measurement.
{"formula": "Fr2NaAmI6", "space_group": "Fm-3m", "property": "band gap", "method": {"name": "HSE06, without phonons or spin–orbit coupling", "program": "our DFT code", "known_error": "We have no test on such magnets, and in our tests on four magnetic dioxides of actinides HSE06 missed the measured gap by 0.3 eV on average."}, "notes": ["The least direct gap is taken within one spin.", "With americium this gap may depend on the code: in our one test, of its diiodide, VASP's was 0.4 eV narrower than our DFT code's.", "Spin–orbit coupling, which is left out, splits a partly filled f shell, and may change this gap markedly.", "The remaining notes are on the crystal's structure and ground state.", "Nearly all the compounds of Am and Fr from which the hull is built are copies of like elements' compounds, so a missing competing phase is likelier than usual.", "A partly filled 5f shell has several states in r²SCAN, and a calculation can end in one that is up to 0.1 eV per atom above the lowest, with another gap and another ranking of the magnetic orders. In our tests against measurement, r²SCAN bound trivalent americium too weakly, by about 0.8 eV for each Am atom, and tetravalent by 0.4. So it can make americium divalent where it really isn't.", "The ground state's moments on americium are the spins alone, without the orbital moments that spin–orbit coupling brings. In trivalent americium, the usual kind, the orbital moment cancels the spin, so americium may really have no moment.", "r²SCAN puts the filled 5f levels of americium too high and the empty ones too low, so the real gap may be much wider than r²SCAN's, as it was by 1.5 to 2 eV in our tests of three dioxides.", "r²SCAN+rVV10 can choose the wrong magnetic order, or give one to a crystal that really has none."], "caution": "The crystal's structure or ground state is in some doubt; see the notes after the results.", "structure": {"cell": {"a": 12.243}, "sites": [["Fr", "8c", 0.25, 0.25, 0.25], ["Na", "4a", 0, 0, 0], ["Am", "4b", 0.5, 0.5, 0.5], ["I", "24e", 0.2503, 0, 0]], "relaxed_in": "r²SCAN+rVV10", "starting_structure": "a guess, made by putting other elements into another crystal's structure, with its cell estimated from like compounds, by learned potentials and a fit to DFT's volumes"}, "values": {"band_gap_eV": 1.7, "gap_type": "indirect", "valence_top_at": "Γ", "conduction_bottom_at": "L", "least_direct_gap_eV": 1.8, "least_direct_gap_at": "L", "band_gap_with_spin_orbit_eV": null}, "ground_state": {"method": "r²SCAN+rVV10", "program": "our DFT code", "energy_above_hull_meV_per_atom": 5, "band_gap_eV": 0.2, "band_gap_with_spin_orbit_eV": 0.16, "magnetic_order": "ferromagnetic", "kind_of_order_is_decided_in_this_method": false}, "notes_on_the_results": {"notes": ["Both edges belong to the majority spin.", "HSE06 with spin–orbit coupling isn't set up here for magnets. The change that the coupling makes in r²SCAN+rVV10 would leave a gap of 1.66 eV, but what it does to this partly filled shell there needn't hold in HSE06.", "The remaining notes are on the crystal's structure and ground state.", "The magnetic order is undecided, since the lowest states are too close to rank with confidence. The spins lie 8.6 Å or more apart and hardly couple, so they would be paramagnetic at all but the lowest temperatures.", "A distortion to a lower symmetry strains the crystal by up to 1.4% and shifts atoms by up to 0.02 Å, which is averaged out in the structure that is given."]}, "run_times": {"this_property": ["Our DFT code, HSE06 single point with band energies, 2 runs (10 atoms, 16 k-points, bands at 2 k-points, spin-polarised): 2.9 to 3.6 min each on 32 vCPUs (Intel Xeon).", "Our DFT code, PBEsol+U single point, 2 runs (10 atoms, 9 k-points, spin-polarised): 25 to 26 s each on 4 vCPUs (Intel Xeon).", "Our DFT code, PBEsol+U search for the lowest filling of the orbitals (10 atoms, 9 k-points, spin-polarised, light settings): 7.6 min on 4 vCPUs (Intel Xeon).", "Together these used 4.0 vCPU-hours."]}}